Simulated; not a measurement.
{"layers_of": "dmap", "formula": "C5H12NO", "series": "Only the coverage changes.", "abbreviations": {"dmap": "1-dimethylamino-2-propoxide, C5H12NO"}, "face": "Ni₂Al₃(10-11)", "about": "Part of a network of reactions for the thermal atomic layer deposition of Ni2Al3 on itself. The slab was cut from the crystal at rev-vdW-DF2's lattice (a = 4.023, c = 4.895 Å), and is 8.5 Å thick, with its lowest 56% of atoms held and Al outermost. In rev-vdW-DF2 it had the lowest surface energy of 27 endings of 9 low-index faces that aren't polar, each in its smallest cell, at chemical potentials midway between those of the film's equilibria with its two neighbouring solids. In rev-vdW-DF2's tests of this slab with Cl, CO and an adatom, a finer k-mesh than the energies' moved an energy of adsorption by up to 0.01 eV (0.9%), a wider cell (where the site was the same) by 0.01 eV (0.9%), and more held layers by 0.04 eV (2.9%), where the percentages are of those energies' mean size.", "method": "Plane-wave PAW DFT in our DFT code. rev-vdW-DF2 made the structures and vibrations, from starts that learned potentials proposed, and r²SCAN+rVV10, optB88-vdW and RPBE are single points on those structures. optB88-vdW is close kin to rev-vdW-DF2, so their agreement shows little. RPBE has no dispersion, so it binds large fragments too weakly, to the slab and to each other. A star marks what is adsorbed. Energies are electronic, with no zero-point energy unless they say so. PET-MAD ran with D3 dispersion. The slab is Al96Ni48, with its lowest 80 atoms held, in a cell of 1.93 nm² by 30 Å, with a dipole correction. Its k-mesh is 2×2 shifted for structures and 3×3 for energies, which are extrapolated from a Gaussian smearing of 0.2 eV. Each energy had a search for lower electronic states. rev-vdW-DF2's also tested for a magnet, and the other methods have spin only where it found one. Each layer is the lowest that was found with every copy whole and touching the slab, and with no atom of the slab over about 1.8 Å from its site. It has to repeat with the cell, so an order that doesn't fit is missed. Copies may not come within bonding distance, of about 1.25 single bonds, except by metal, Si or B atoms, or as bare P. Nothing here tests a layer against breaking up, or against a compound of the film. The cell holds only a few copies, and some counts can't pack evenly in it. So where the binding jumps, and by how much, depends on the cell as well as on the ligand. ", "known_errors": ["Against 9 binding energies of H, O and small molecules on Ru, Rh and Ir, derived from measurements, the mean absolute error was 0.33 eV (29% of the mean size) in rev-vdW-DF2, 0.49 (43%) in r²SCAN+rVV10, 0.33 (29%) in optB88-vdW and 0.29 (25%) in RPBE. In rev-vdW-DF2, all of them were too strong. RPBE's error is mostly that of NH₃ and two alkanes, which it binds too weakly or not at all. In rev-vdW-DF2, 7 differences between them of over 0.2 eV (0.61 on average) were 25% off, and 100% had the right sign. So rev-vdW-DF2 missed our pass mark (0.2 eV and 25%, with differences under 50% off and 85% right in sign). Trends between faces are barely tested. No measured case had a halogen, a precursor or a large ligand, or was on Mo or a compound.", "Against the 7 densest layers seen in vacuum on Ru and Rh, the mean absolute error was 0.10 of a layer (17% of the mean size) in rev-vdW-DF2, 0.14 (23%) in r²SCAN+rVV10, 0.10 (17%) in optB88-vdW and 0.08 (14%) in RPBE. Ours end where one more molecule binds by under 30 kT, partly at assumed temperatures, and Cl's and Br's were 56% and 31% too dense in rev-vdW-DF2, though slow sticking may limit the measured ones. Against 2 measured falls of binding with coverage on Ru, the mean absolute error was 0.18 eV (41% of the mean size) in rev-vdW-DF2, 0.15 (34%) in r²SCAN+rVV10, 0.18 (40%) in optB88-vdW and 0.07 (16%) in RPBE. So rev-vdW-DF2 met our pass mark (20% in the layers, and 0.2 eV and 50% in the falls). No measured case was of a large ligand, or on Mo or a compound.", "For 42 random fragments and faces, a search twice as long from another seed differed by 0.010 eV a copy on average over 216 counts (4% of their mean change with coverage), and 0.24 at worst, where no atom of the slab had moved by over 0.8 Å. Where one had, it was 0.037 eV a copy on average over 69 counts (11% of their mean change with coverage), and 0.23 at worst.", "In 54 random cases with no spin in the narrower cells, VASP's r²SCAN+rVV10 gave the changes in a copy's mean energy with coverage within 0.011 eV of this program's on average (2.4% of their mean size), and 0.05 eV at worst."], "search": "At each count the learned potential PET-MAD began 48 to 112 relaxations, of ordered and random arrangements and of changes to the lowest. Another learned potential also ranked the lowest, with short anneals. DFT relaxed up to 5 of each count, and a lower one may exist.", "reaction": "5 CH4(g) + H2O(g) + NH3(g) → dmap* + 6.5 H2(g)", "how_to_read": "A further copy's energy is the mean for those added since the row before. Structures have z from the clean slab's highest atom, and leave out H. Distances between copies leave out H.", "clean_face_in_rev-vdW-DF2": {"sides_Å": [[14.46, 0.0], [-5.51, 13.37]], "repeats_of_its_smallest_cell": 8, "work_function_eV": 3.88, "highest_atoms_Å": "Ni 13.11 0.91 -1.29; Ni 7.00 2.58 -1.29; Ni 0.88 4.25 -1.29; Ni 9.23 5.92 -1.29; Ni 3.12 7.59 -1.29; Ni -2.99 9.26 -1.28; Ni 5.36 10.94 -1.29; Ni -0.75 12.61 -1.29; Ni 9.63 3.23 -1.21; Ni 3.52 4.90 -1.21; Ni -2.59 6.58 -1.21; Ni 5.76 8.25 -1.21; Ni -0.35 9.92 -1.21; Ni 8.00 11.59 -1.21; Ni 1.89 13.26 -1.21; Ni 1.28 1.56 -1.21; Al 11.39 2.06 0.00; Al 5.28 3.73 0.00; Al -0.84 5.39 0.00; Al 7.52 7.07 0.00; Al 1.41 8.75 0.00; Al 9.76 10.42 0.00; Al 3.64 12.09 0.00; Al 3.04 0.38 0.00; Al 11.02 4.72 -0.05; Al 4.92 6.39 -0.05; Al -1.19 8.06 -0.06; Al 7.16 9.73 -0.06; Al 1.04 11.41 -0.05; Al -5.07 13.08 -0.05; Al 8.79 1.38 -0.06; Al 2.68 3.05 -0.06; Al -0.49 2.75 0.00; Al 7.86 4.42 -0.01; Al 1.74 6.10 -0.01; Al 10.09 7.77 -0.01; Al 3.98 9.44 -0.01; Al -2.13 11.11 0.00; Al 6.22 12.78 -0.01; Al 5.61 1.08 -0.01"}, "layers": [{"copies": 1, "per_nm²": 0.5, "each_further_copy_eV": {"rev-vdW-DF2": 1.9, "r²SCAN+rVV10": 2.32, "optB88-vdW": 1.71, "RPBE": 4.25, "range": "2.54 eV, 100% of their mean size (0.61 eV without RPBE)", "signs": "agree"}, "in_rev-vdW-DF2": {"copies_by_their_bonds": {"N to 1 Al; O to 2 Al": 1}, "bonds_to_the_slab_Å": {"N–Al": "2.27", "O–Al": "1.93 to 1.95"}, "mean_bader_charge_e": -1.05, "work_function_eV": 3.18, "largest_move_of_a_slab_atom_Å": 0.3, "structure_Å": "C -3.03 7.53 3.85; C -2.93 8.61 2.77; O -2.78 7.96 1.50; C -1.76 9.54 3.03; N -1.83 10.91 2.42; C -2.92 11.68 3.08; C -0.55 11.58 2.77"}}, {"copies": 2, "per_nm²": 1.0, "each_further_copy_eV": {"rev-vdW-DF2": 2.02, "r²SCAN+rVV10": 2.47, "optB88-vdW": 1.8, "RPBE": 4.46, "range": "2.66 eV, 99% of their mean size (0.67 eV without RPBE)", "signs": "agree"}, "mean_of_all_copies_eV": {"rev-vdW-DF2": 1.96, "r²SCAN+rVV10": 2.39, "optB88-vdW": 1.76, "RPBE": 4.36}, "in_rev-vdW-DF2": {"copies_by_their_bonds": {"N to 1 Al; O to 2 Al": 2}, "bonds_to_the_slab_Å": {"N–Al": "2.31", "O–Al": "1.91 to 1.98"}, "to_the_nearest_other_copy_Å": "3.76", "mean_bader_charge_e": -1.07, "work_function_eV": 2.64, "largest_move_of_a_slab_atom_Å": 0.34, "structure_Å": "C 6.31 0.90 3.68; C 7.31 1.72 2.87; O 7.28 1.28 1.51; C 6.98 3.21 3.02; N 7.92 4.21 2.42; C 9.31 3.97 2.87; C 7.50 5.52 2.96; C 6.64 12.21 3.66; C 6.26 10.97 2.87; O 6.66 11.14 1.51; C 4.76 10.72 3.01; N 4.19 9.47 2.41; C 4.94 8.28 2.85; C 2.81 9.35 2.95"}}, {"copies": 3, "per_nm²": 1.6, "each_further_copy_eV": {"rev-vdW-DF2": 2.07, "r²SCAN+rVV10": 2.53, "optB88-vdW": 1.83, "RPBE": 4.64, "range": "2.81 eV, 102% of their mean size (0.70 eV without RPBE)", "signs": "agree"}, "mean_of_all_copies_eV": {"rev-vdW-DF2": 2.0, "r²SCAN+rVV10": 2.44, "optB88-vdW": 1.78, "RPBE": 4.45}, "in_rev-vdW-DF2": {"copies_by_their_bonds": {"N to 1 Al; O to 2 Al": 3}, "bonds_to_the_slab_Å": {"N–Al": "2.33 to 2.34", "O–Al": "1.91 to 2.00"}, "to_the_nearest_other_copy_Å": "3.74 to 3.76", "mean_bader_charge_e": -1.08, "work_function_eV": 2.25, "largest_move_of_a_slab_atom_Å": 0.34, "structure_Å": "C 8.72 4.21 3.75; C 9.64 5.07 2.88; O 9.56 4.62 1.53; C 9.26 6.54 3.04; N 10.14 7.57 2.43; C 11.54 7.39 2.85; C 9.67 8.87 2.97; C -1.32 10.94 3.73; C -0.38 11.79 2.88; O -0.42 11.33 1.53; C -0.76 13.26 3.03; N 0.14 14.28 2.41; C 1.54 14.08 2.83; C -0.30 15.59 2.95; C 14.39 2.19 3.67; C 14.01 0.95 2.87; O 14.41 1.13 1.52; C 12.50 0.71 3.01; N 11.93 -0.54 2.42; C 12.68 -1.73 2.86; C 10.55 -0.65 2.95"}}, {"copies": 4, "per_nm²": 2.1, "each_further_copy_eV": {"rev-vdW-DF2": 2.09, "r²SCAN+rVV10": 2.53, "optB88-vdW": 1.81, "RPBE": 4.74, "range": "2.93 eV, 105% of their mean size (0.72 eV without RPBE)", "signs": "agree"}, "mean_of_all_copies_eV": {"rev-vdW-DF2": 2.02, "r²SCAN+rVV10": 2.46, "optB88-vdW": 1.79, "RPBE": 4.52}, "in_rev-vdW-DF2": {"copies_by_their_bonds": {"N to 1 Al; O to 2 Al": 4}, "bonds_to_the_slab_Å": {"N–Al": "2.37", "O–Al": "1.92 to 1.99"}, "to_the_nearest_other_copy_Å": "3.74", "mean_bader_charge_e": -1.09, "work_function_eV": 1.92, "largest_move_of_a_slab_atom_Å": 0.33, "structure_Å": "C 8.68 4.21 3.74; C 9.61 5.07 2.88; O 9.56 4.62 1.54; C 9.22 6.54 3.04; N 10.11 7.57 2.43; C 11.51 7.38 2.85; C 9.65 8.87 2.97; C -1.32 10.90 3.73; C -0.38 11.75 2.88; O -0.43 11.31 1.54; C -0.77 13.23 3.04; N 0.13 14.25 2.43; C 1.53 14.06 2.85; C -0.33 15.55 2.97; C 4.49 8.76 3.74; C 4.05 7.58 2.88; O 4.45 7.79 1.54; C 2.55 7.37 3.04; N 1.93 6.16 2.43; C 2.64 4.93 2.85; C 0.56 6.09 2.97; C 14.48 2.07 3.74; C 14.04 0.89 2.88; O 14.43 1.11 1.54; C 12.53 0.68 3.04; N 11.92 -0.53 2.43; C 12.63 -1.76 2.85; C 10.54 -0.60 2.97"}}, {"copies": 5, "per_nm²": 2.6, "each_further_copy_eV": {"rev-vdW-DF2": 3.52, "r²SCAN+rVV10": 3.97, "optB88-vdW": 3.09, "RPBE": 6.3, "range": "3.21 eV, 76% of their mean size (0.88 eV without RPBE)", "signs": "agree"}, "mean_of_all_copies_eV": {"rev-vdW-DF2": 2.32, "r²SCAN+rVV10": 2.76, "optB88-vdW": 2.05, "RPBE": 4.88}, "in_rev-vdW-DF2": {"copies_by_their_bonds": {"N to 1 Al; O to 1 Al": 4, "O to 1 Al": 1}, "bonds_to_the_slab_Å": {"N–Al": "2.21 to 2.38", "O–Al": "1.77 to 1.79"}, "to_the_nearest_other_copy_Å": "3.09 to 3.42", "mean_bader_charge_e": -0.97, "work_function_eV": 2.61, "largest_move_of_a_slab_atom_Å": 0.43, "structure_Å": "C 2.39 5.52 4.34; C 2.36 4.85 2.96; O 2.56 5.81 1.95; C 3.30 3.62 2.87; N 4.75 3.74 2.55; C 5.40 2.50 3.02; C 5.37 4.90 3.20; C -0.36 11.69 3.54; C -1.41 10.65 3.13; O -2.08 11.02 1.97; C -0.73 9.29 3.02; N -1.55 8.18 2.45; C -2.95 8.23 2.93; C -0.95 6.90 2.93; C 9.84 0.91 3.82; C 9.38 2.08 2.96; O 8.40 1.68 2.03; C 8.80 3.21 3.82; N 9.77 3.86 4.70; C 9.11 4.54 5.81; C 10.60 4.79 3.96; C -0.73 2.82 4.19; C -1.00 2.11 2.86; O -0.14 2.61 1.87; C -0.93 0.56 3.01; N 0.28 -0.11 2.45; C 0.26 -1.52 2.93; C 1.52 0.49 3.00; C 7.64 8.43 3.52; C 6.55 9.41 3.08; O 6.87 10.10 1.92; C 5.22 8.66 2.96; N 4.09 9.47 2.41; C 4.13 10.86 2.94; C 2.84 8.86 2.89"}}, {"copies": 8, "per_nm²": 4.1, "each_further_copy_eV": {"rev-vdW-DF2": 3.77, "r²SCAN+rVV10": 4.2, "optB88-vdW": 3.4, "RPBE": 6.47, "range": "3.07 eV, 69% of their mean size (0.80 eV without RPBE)", "signs": "agree"}, "mean_of_all_copies_eV": {"rev-vdW-DF2": 2.87, "r²SCAN+rVV10": 3.3, "optB88-vdW": 2.56, "RPBE": 5.48}, "in_rev-vdW-DF2": {"copies_by_their_bonds": {"O to 1 Al": 4, "O to 2 Al": 2, "N to 1 Al; O to 1 Al": 2}, "bonds_to_the_slab_Å": {"N–Al": "2.16 to 2.19", "O–Al": "1.76 to 2.00"}, "to_the_nearest_other_copy_Å": "2.99 to 3.24", "mean_bader_charge_e": -0.92, "work_function_eV": 2.84, "largest_move_of_a_slab_atom_Å": 0.42, "structure_Å": "C 2.53 13.90 2.83; C 1.19 13.18 2.87; O 0.65 13.04 1.53; C 0.18 13.92 3.74; N 0.10 13.48 5.14; C 1.37 13.33 5.83; C -0.78 14.38 5.87; C 10.88 5.65 2.95; C 10.53 7.10 3.14; O 10.77 7.84 1.96; C 11.34 7.68 4.30; N 11.05 7.02 5.58; C 12.16 7.14 6.52; C 9.82 7.54 6.17; C 6.29 5.34 3.41; C 7.70 4.79 3.22; O 7.84 4.02 2.04; C 8.07 3.90 4.43; N 8.10 4.61 5.72; C 6.89 4.42 6.51; C 9.26 4.22 6.51; C -0.99 10.17 3.46; C -2.29 10.82 3.00; O -2.01 11.57 1.83; C -2.91 11.79 4.02; N -3.42 11.17 5.26; C -2.42 11.04 6.31; C -4.54 11.93 5.79; C 10.90 2.39 2.96; C 12.38 2.65 2.80; O 12.78 2.19 1.48; C 13.16 1.89 3.89; N 12.66 2.18 5.24; C 12.91 3.54 5.67; C 13.22 1.25 6.21; C 2.00 9.18 3.05; C 3.50 9.07 3.23; O 4.18 8.81 2.02; C 3.90 7.98 4.22; N 3.16 7.99 5.49; C 3.54 6.85 6.30; C 3.38 9.23 6.23; C 0.27 6.16 3.51; C 1.55 5.47 3.05; O 2.12 6.04 1.91; C 1.25 3.98 2.91; N 2.35 3.13 2.35; C 3.64 3.56 2.93; C 2.10 1.73 2.77; C 5.48 12.50 4.26; C 6.48 12.05 3.18; O 6.23 12.68 1.96; C 6.36 10.55 3.11; N 7.38 9.79 2.35; C 8.74 10.22 2.76; C 7.22 8.38 2.76"}}, {"copies": 9, "per_nm²": 4.7, "each_further_copy_eV": {"rev-vdW-DF2": 7.41, "r²SCAN+rVV10": 7.81, "optB88-vdW": 7.13, "RPBE": 12.0, "range": "4.87 eV, 57% of their mean size (0.68 eV without RPBE)", "signs": "agree"}, "mean_of_all_copies_eV": {"rev-vdW-DF2": 3.37, "r²SCAN+rVV10": 3.8, "optB88-vdW": 3.07, "RPBE": 6.2}, "in_rev-vdW-DF2": {"copies_by_their_bonds": {"O to 1 Al": 6, "N to 1 Al; O to 1 Al": 2, "N to 1 Al; O to 2 Al": 1}, "bonds_to_the_slab_Å": {"N–Al": "2.12 to 2.30", "O–Al": "1.76 to 1.98"}, "to_the_nearest_other_copy_Å": "2.79 to 3.19", "mean_bader_charge_e": -0.9, "work_function_eV": 2.93, "largest_move_of_a_slab_atom_Å": 0.57, "structure_Å": "C 2.55 8.65 3.17; C 3.40 9.86 3.01; O 4.36 9.68 1.98; C 4.06 10.19 4.36; N 3.10 10.24 5.49; C 3.16 9.05 6.33; C 3.27 11.42 6.31; C -0.27 9.53 3.19; C -1.61 10.21 3.23; O -1.82 11.06 2.10; C -1.93 10.96 4.54; N -1.79 10.11 5.73; C -0.63 10.43 6.54; C -3.00 10.06 6.54; C 10.27 5.57 2.98; C 10.90 6.93 3.19; O 11.28 7.44 1.92; C 12.09 6.88 4.16; N 11.74 6.96 5.59; C 10.83 5.95 6.11; C 12.96 6.94 6.38; C -1.41 3.73 3.56; C -0.61 2.47 3.37; O -0.62 1.99 2.03; C -1.00 1.42 4.41; N -1.20 2.01 5.74; C 0.05 2.45 6.34; C -1.91 1.12 6.64; C 5.40 6.74 3.38; C 6.70 7.52 3.25; O 7.53 7.08 2.19; C 7.53 7.50 4.55; N 6.80 7.95 5.75; C 6.31 6.83 6.54; C 7.62 8.82 6.59; C 7.36 4.06 3.69; C 8.32 3.24 2.88; O 7.99 3.22 1.48; C 8.37 1.80 3.28; N 9.34 1.15 2.39; C 10.67 1.70 2.66; C 9.35 -0.29 2.64; C 0.86 12.54 3.62; C -0.16 13.62 3.32; O 0.19 14.36 2.15; C -0.24 14.56 4.55; N -0.58 13.86 5.80; C 0.30 14.22 6.90; C -1.97 14.04 6.17; C 0.87 6.20 3.62; C 2.12 5.59 2.98; O 2.47 6.12 1.74; C 1.81 4.12 2.89; N 2.79 3.24 2.22; C 4.14 3.66 2.63; C 2.52 1.85 2.69; C 6.73 11.96 4.33; C 6.71 11.56 2.85; O 6.84 12.62 1.93; C 7.74 10.48 2.64; N 9.12 10.83 2.25; C 9.89 9.70 2.76; C 9.62 12.09 2.81"}}], "denser_layers": "The search stopped once further copies bound over 3.5 eV more weakly than a lone one on PET-MAD. Beyond 8 in the cell further copies bind over 3.5 eV more weakly than a lone one in rev-vdW-DF2, so those rows are forced packings. A real layer may saturate well before that.", "whether_the_methods_agree_on_further_copies": {"margin_eV": 0.05, "on_each_member's_sign": {"agree": 7, "disagree": 0}, "on_each_pair's_order": {"agree": 18, "disagree": 0, "too_close_to_tell": 3}}, "run_times": ["a search for a fragment's layers with the learned potential PET-MAD (334 atoms): 10,709 s on 16 vCPUs (AMD EPYC).", "anneals by molecular dynamics, and relaxations with a learned potential, and not DFT, 7 runs (163 to 315 atoms): 92 to 168 s each on one shared H100.", "relaxations with a learned potential, and not DFT, 7 runs (163 to 315 atoms): 1 to 4 s each on one shared H100.", "rev-vdW-DF2 relaxation of a slab in our DFT code, 31 runs (144 to 315 atoms): 128 to 4,105 s each on 16 vCPUs (AMD EPYC, Intel Xeon).", "a run of our DFT code that needed more memory, 3 runs (144 to 182 atoms): 362 to 641 s each on 16 vCPUs (Intel Xeon).", "rev-vdW-DF2 single point on a slab in our DFT code, with a search for lower electronic states, 8 runs (144 to 315 atoms): 442 to 1,441 s each on 32 vCPUs (AMD EPYC, Intel Xeon).", "r²SCAN+rVV10 single point on a slab in our DFT code, with a search for lower electronic states, 3 runs (144 to 182 atoms): 364 to 745 s each on 16 vCPUs (Intel Xeon).", "optB88-vdW single point on a slab in our DFT code, with a search for lower electronic states, 3 runs (144 to 182 atoms): 209 to 301 s each on 16 vCPUs (Intel Xeon).", "RPBE single point on a slab in our DFT code, with a search for lower electronic states, 3 runs (144 to 182 atoms): 91 to 268 s each on 16 vCPUs (AMD EPYC, Intel Xeon).", "rev-vdW-DF2 single point on a slab in our DFT code, with a search for lower electronic states (144 atoms): 91 s on 16 vCPUs (Intel Xeon).", "r²SCAN+rVV10 single point on a slab in our DFT code, with a search for lower electronic states, 5 runs (201 to 315 atoms): 221 to 319 s each on 32 vCPUs (AMD EPYC).", "optB88-vdW single point on a slab in our DFT code, with a search for lower electronic states, 5 runs (201 to 315 atoms): 87 to 200 s each on 32 vCPUs (AMD EPYC, Intel Xeon).", "RPBE single point on a slab in our DFT code, with a search for lower electronic states, 5 runs (201 to 315 atoms): 82 to 107 s each on 32 vCPUs (AMD EPYC)."]}